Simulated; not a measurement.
{"formula": "C19H20INO3", "space_group": "P1", "property": "Bader charges", "method": {"name": "r²SCAN+rVV10, with Bader's analysis of the density", "program": "our DFT code", "known_error": "In our tests on over 100 crystals, our DFT code's and VASP's mean charges of an element differed by 0.01 e in the median, and by about 0.3 e at most, in perchlorates, where our DFT code's match a calculation with all the electrons."}, "notes": ["Sites are numbered by element in the order of the structure's list, and are given only where an element's atoms differ by 0.05 e or more.", "A Bader charge is not an oxidation state: in a salt it's usually smaller, and in an alloy it also counts how the atoms share the space.", "Our own script averages the atoms' charges, and gives any maximum of the density on a bond between two like atoms of a non-metal or metalloid to those atoms.", "The values leave out spin–orbit coupling."], "caution": "The crystal's structure or ground state is in some doubt; see the notes after the results.", "values": {"mean_charges_e": {"C": 0.13, "H": 0.15, "O": -1.2, "N": -1.29, "I": -0.72}, "charges_of_unlike_sites_e": {"C1": -0.02, "C2": 0.02, "C3": 0.4, "C4": -0.05, "C5": -0.02, "C6": 0.59, "C7": 0.53, "C8": 0.28, "C9": 0.0, "C10": 0.48, "C11": 0.45, "C12": 0.0, "C13": -0.02, "C14": -0.02, "C15": -0.02, "C16": -0.02, "C17": 0.02, "C18": -0.01, "C19": -0.04, "H1": 0.59, "H2": 0.08, "H3": 0.08, "H4": 0.07, "H5": 0.08, "H6": 0.64, "H7": 0.58, "H8": 0.03, "H9": 0.08, "H10": 0.09, "H11": 0.04, "H12": 0.06, "H13": 0.07, "H14": 0.06, "H15": 0.12, "H16": 0.08, "H17": 0.06, "H18": 0.07, "H19": 0.08, "H20": 0.07, "O1": -1.22, "O2": -1.22, "O3": -1.15}, "mean_basin_volumes_Å3": {"C": 10.0, "H": 5.7, "O": 16.8, "N": 10.8, "I": 56.4}}, "structure": {"cell": {"a": 6.199, "b": 8.166, "c": 9.17, "alpha": 67.25, "beta": 89.15, "gamma": 86.97}, "sites": [["C", "1a", 0, 0, 0], ["C", "1a", 0.0142, 0.4808, 0.1515], ["C", "1a", 0.0537, 0.5128, 0.9905], ["C", "1a", 0.1136, 0.0787, 0.6866], ["C", "1a", 0.1535, 0.5524, 0.2294], ["C", "1a", 0.1835, 0.092, 0.9421], ["C", "1a", 0.2414, 0.1321, 0.783], ["C", "1a", 0.283, 0.6119, 0.7581], ["C", "1a", 0.3215, 0.6487, 0.1513], ["C", "1a", 0.3656, 0.6764, 0.9915], ["C", "1a", 0.4972, 0.2583, 0.5799], ["C", "1a", 0.5411, 0.7796, 0.9083], ["C", "1a", 0.6873, 0.8442, 0.9787], ["C", "1a", 0.7019, 0.3176, 0.1475], ["C", "1a", 0.7359, 0.3574, 0.9862], ["C", "1a", 0.8381, 0.3813, 0.228], ["C", "1a", 0.8706, 0.9442, 0.9049], ["C", "1a", 0.9081, 0.4541, 0.9078], ["C", "1a", 0.9308, 0.9849, 0.747], ["H", "1a", 0.1049, 0.9423, 0.374], ["H", "1a", 0.1184, 0.5351, 0.3506], ["H", "1a", 0.1598, 0.1058, 0.5653], ["H", "1a", 0.1832, 0.7179, 0.6711], ["H", "1a", 0.2502, 0.4849, 0.7531], ["H", "1a", 0.2671, 0.0968, 0.142], ["H", "1a", 0.3573, 0.9297, 0.3825], ["H", "1a", 0.3787, 0.3442, 0.4933], ["H", "1a", 0.4523, 0.6334, 0.7315], ["H", "1a", 0.4243, 0.7065, 0.211], ["H", "1a", 0.53, 0.1363, 0.5589], ["H", "1a", 0.558, 0.8082, 0.7834], ["H", "1a", 0.5677, 0.2391, 0.207], ["H", "1a", 0.6446, 0.3283, 0.5697], ["H", "1a", 0.6259, 0.3098, 0.9224], ["H", "1a", 0.6728, 0.819, 0.1036], ["H", "1a", 0.8139, 0.3568, 0.3518], ["H", "1a", 0.839, 0.9404, 0.6708], ["H", "1a", 0.9259, 0.4848, 0.7827], ["H", "1a", 0.9543, 0.969, 0.1222], ["O", "1a", 0.2327, 0.0121, 0.3394], ["O", "1a", 0.3134, 0.1451, 0.0298], ["O", "1a", 0.4244, 0.22, 0.7371], ["N", "1a", 0.2348, 0.6028, 0.9179], ["I", "1a", 0.7424, 0.769, 0.4478]], "relaxed_in": "r²SCAN+rVV10", "starting_structure": "a measured one from the Crystallography Open Database"}, "ground_state": {"method": "r²SCAN+rVV10", "program": "our DFT code", "energy_above_hull_meV_per_atom": 180, "magnetic_order": "none"}, "notes_on_the_results": {"notes": ["The remaining notes are on the crystal's structure and ground state.", "In our tests on crystals of molecules, so narrow a gap in r²SCAN+rVV10 was typically 25 to 40% narrower than HSE06's, which may itself be too narrow."]}, "run_times": {"this_property": ["Our DFT code, r²SCAN+rVV10 single point with Bader charges (44 atoms, 96 k-points): 20 s on 16 vCPUs (AMD EPYC)."]}}